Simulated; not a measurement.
{"formula": "PuSnCl5", "space_group": "P2_1/m", "property": "Mössbauer parameters", "of": {"nucleus": "119Sn"}, "method": {"name": "r²SCAN+rVV10", "program": "dft", "known_error": "In our tests its isomer shifts missed 27 measured ones by 0.12 mm/s on average, and its splittings were typically a quarter off, and too large for tin(II)."}, "notes": ["The parameters are for atoms at rest. Velocities are for the γ ray of 23.87 keV. The splitting has the sign of eQVzz, for the excited level's tabulated quadrupole moment Q of −132 mb (Stone, IAEA, INDC(NDS)-0833, 2021).", "The hyperfine field rests on the calculated magnetic order, leaves out its orbital and dipolar parts, and isn't given as a value. At Sb in Pd₂MnSb it was 15% too large (Phys. Rev. C 13, OSTI 7362589).", "The isomer shift is against CaSnO₃ or SnO₂, from the density at the nucleus by a straight line that is fitted to the measured shifts of 27 sites. How well it ranks similar crystals hasn't been tested.", "Spin–orbit coupling is left out, which can move the gradients at and beside Pu and Sn. In our tests it moved some heavy elements' by next to nothing, and Bi's in Bi₂Se₃ by over half.", "The gradients are those of the magnetic state, whose order, uneven filling of the orbitals or slight distortion can give a site a gradient or an asymmetry that the structure's symmetry forbids.", "Where the asymmetry is near 1, the signs and Vzz's axis say little.", "The remaining notes are on the crystal's structure and ground state.", "A partly filled 5f shell has several states in r²SCAN, and a calculation can end in one that is up to 0.1 eV per atom above the lowest, with another gap and another ranking of the magnetic orders.", "r²SCAN puts the filled 5f levels of plutonium too high and the empty ones too low, so the real gap may be much wider than r²SCAN's, as it was by 1.5 to 2 eV in our tests of three dioxides.", "With spin–orbit coupling a gap in r²SCAN+rVV10 is usually too narrow, so it needn't be nearer the real one than the gap without.", "r²SCAN+rVV10 can choose the wrong magnetic order, or give one to a crystal that really has none."], "caution": "The crystal's structure or ground state is in some doubt; see the notes after the results.", "structure": {"cell": {"a": 7.194, "b": 4.28, "c": 12.416, "beta": 88.66}, "sites": [["Pu", "2e", 0.0647, 0.25, 0.1567], ["Sn", "2e", 0.5704, 0.25, 0.6454], ["Cl", "2e", 0.1502, 0.25, 0.7785], ["Cl", "2e", 0.143, 0.25, 0.3734], ["Cl", "2e", 0.4396, 0.25, 0.1675], ["Cl", "2e", 0.6519, 0.25, 0.4303], ["Cl", "2e", 0.8186, 0.25, 0.9791]], "relaxed_in": "r²SCAN+rVV10", "starting_structure": "a calculated one from the Alexandria database"}, "values": {"sites": {"Sn": {"isomer_shift_mm_per_s": 4.27, "quadrupole_splitting_mm_per_s": -0.52, "Vzz_1e21_V_per_m2": 5.53, "asymmetry": 0.91, "Vzz_axis": "along a", "contact_hyperfine_field_T": null}}}, "ground_state": {"method": "r²SCAN+rVV10", "program": "dft", "energy_above_hull_meV_per_atom": 76, "magnetic_order": "ferromagnetic", "kind_of_order_is_decided_in_this_method": false}, "notes_on_the_results": {"notes": ["At Sn the calculation gives a contact hyperfine field of +0.6 T, counted as positive along the crystal's net spin moment.", "By Löwdin's projections, Sn's valence shell holds 1.94 s and 1.29 p electrons, of which the p orbital along the axis of Vzz holds 0.39 electrons, and the two across it 0.45 each on average. These counts move charge from anions to cations, so they compare only between sites with like neighbours, and to about 0.03 electron. In our tests an imbalance of under 0.2 electron followed the gradient poorly. In a few test crystals an s electron was worth about +3.6 mm/s of shift, and a p electron −0.4.", "The remaining notes are on the crystal's structure and ground state.", "The ground state's moments on plutonium are the spins alone, without the orbital moments that spin–orbit coupling brings. The real moments on plutonium, and their order, may be quite different, or they may vanish.", "The magnetic order is undecided, since the lowest states are too close to rank with confidence."]}, "run_times": {"this_property": ["r²SCAN+rVV10 single point with electric field gradients (14 atoms, 112 k-points, spin-polarised): 58 s on 16 vCPUs (Intel Xeon).", "r²SCAN+rVV10 single point (14 atoms, 112 k-points, spin-polarised): 74 s on 16 vCPUs (Intel Xeon).", "Together these used 35 vCPU-minutes."]}}